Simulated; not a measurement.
{"formula": "Bi3Te4", "space_group": "Cmmm", "property": "orbital make-up of the electronic states", "method": {"name": "r²SCAN+rVV10, with Löwdin's projections of the states", "program": "our DFT code", "known_error": "In our tests on 61 crystals, our DFT code and VASP agreed within 0.05 eV on a centre and 1 point on a share nine times in ten, but another choice of orbitals often changes a share by 10 to 60% of itself, and typically moves a centre by 0.1 eV, or by 0.3 for an early metal's d and 0.7 for a metal's p."}, "notes": ["Our DFT code projects the states on free atoms' orbitals, made orthogonal by Löwdin's method, and our own script averages over energy, so counts and shares are approximate.", "A shell's centre is the mean energy of the middle 80% of its filled states, over all its element's atoms, and its marks are the means around their 10% and 90% points. Its count includes its share of the bonds, so a formally empty shell has one too.", "Energies are from the Fermi level, and states are counted down to −17 eV. A shell may have gaps between its marks, so its centre is a mean and needn't be a level. Weight in a distant band can pull a mark far out, and the centre too.", "Densities of states are of both spins, and are converged to about 5%, except beside narrow peaks and in dips. Those at the Fermi level are averaged over about 0.1 eV, so beside a steep edge they take in its tail.", "The rest of the states lies in shells that aren't named, such as most elements' outer s, or in no orbital, as between the atoms.", "These states are calculated without spin–orbit coupling, which would split Bi 6p and Te 5p."], "values": {"filled_shells": {"Bi 6s": {"electrons_per_atom": 2.0, "centre_eV": -11.42, "lower_mark_eV": -13.4, "upper_mark_eV": -5.7}, "Bi 6p": {"electrons_per_atom": 2.7, "centre_eV": null, "lower_mark_eV": null, "upper_mark_eV": -1.3}, "Te 5s": {"electrons_per_atom": 1.9, "centre_eV": -11.4, "lower_mark_eV": -13.2, "upper_mark_eV": -8.0}, "Te 5p": {"electrons_per_atom": 4.3, "centre_eV": -2.92, "lower_mark_eV": -5.7, "upper_mark_eV": -1.4}}, "states_at_the_fermi_level_per_eV_per_atom": 0.41, "mean_states_per_eV_per_atom_in_ranges_from_the_fermi_level": {"−1.5 to 0 eV": 0.34, "−0.3 to 0 eV": 0.34, "0 to 0.3 eV": 0.5, "0 to 1.5 eV": 0.51}, "shares_at_the_fermi_level_percent": {"Bi 6p": 68, "Te 5p": 22, "Te 5s": 6, "Bi 6s": 1, "the rest": 3}, "states_at_the_fermi_level_per_eV_per_atom_of_its_element": {"Bi 6s": 0.01, "Bi 6p": 0.64, "Te 5s": 0.044, "Te 5p": 0.15}}, "structure": {"cell": {"a": 9.014, "b": 12.466, "c": 4.445}, "sites": [["Bi", "2a", 0, 0, 0], ["Bi", "4f", 0.25, 0.25, 0.5], ["Te", "4h", 0.2494, 0, 0.5], ["Te", "4i", 0, 0.2547, 0]], "relaxed_in": "r²SCAN+rVV10", "starting_structure": "a calculated one from the Alexandria database"}, "ground_state": {"method": "r²SCAN+rVV10", "program": "our DFT code", "energy_above_hull_meV_per_atom": 75, "magnetic_order": "none"}, "notes_on_the_results": {"notes": ["Part of Bi 6p lies far down, among the s bands, which pull its lower mark down to −9.3 eV, and can pull its centre too, which comes out at −4.01 eV, so neither is given as a value.", "Within 1.5 eV of the Fermi level the density of states, per eV and atom and averaged over about 0.1 eV, is highest (1.24) at the lower end of that range. Unaveraged, it is under 0.002, as in a gap or a very light band, from about −1.06 to −0.76 eV."]}, "run_times": {"this_property": ["Our DFT code, r²SCAN+rVV10 single point with density of states (7 atoms, 200 k-points, 1,215-point k-mesh for the density of states): 23 s on 16 vCPUs (AMD EPYC)."]}}